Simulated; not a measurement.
{"formula": "ZrSnO4", "space_group": "I-4m2", "property": "infrared spectrum", "method": {"name": "r²SCAN, from the harmonic vibrations at Γ and the Born charges", "program": "dft", "known_error": "In our tests of r²SCAN on 200 measured infrared and Raman lines of 41 crystals, half of the frequencies were within 1.6% and nine in ten within 7%, soft ones worst, but no intensity was compared with a measurement."}, "notes": ["By symmetry, the optical modes are 2A1, seen in Raman spectra alone; and 3B2 + 5E, seen in both Raman and infrared spectra.", "Only a few kinds of bond are examined in naming a mode's motion, so it may also stretch others.", "The lines are at their harmonic, transverse frequencies. Stability away from Γ wasn't calculated. Intensities are areas, averaged over directions and for a mole of the formula as it's written. A relative one has the largest as 100, and is null where symmetry forbids the line. Brackets give the direction of the field that is absorbed. Only the main shares of the kinetic energy are given.", "The values leave out spin–orbit coupling.", "The remaining notes are on the crystal's structure and ground state.", "The gap in r²SCAN is typically 20 to 30% too narrow, by our tests."], "caution": "The crystal's structure or ground state is in some doubt; see the notes after the results.", "structure": {"cell": {"a": 3.969, "c": 10.718}, "sites": [["Zr", "2a", 0, 0, 0], ["Sn", "2c", 0, 0.5, 0.25], ["O", "4e", 0, 0, 0.2027], ["O", "4f", 0, 0.5, 0.0541]], "relaxed_in": "r²SCAN", "starting_structure": "a calculated one from the Alexandria database"}, "values": {"infrared_active_lines": 8, "strongest_line_cm-1": 522, "its_intensity_km_per_mol": 3572, "total_intensity_km_per_mol": 6171, "highest_polar_longitudinal_frequency_cm-1": 770, "lines": [{"frequency_cm-1": 146, "symmetry": "E (⊥ c)", "relative_intensity": 0, "raman_active": true, "kinetic_energy": "Zr 37%, Sn 32%, O 31%"}, {"frequency_cm-1": 193, "symmetry": "E (⊥ c)", "relative_intensity": 0, "raman_active": true, "kinetic_energy": "O 72%, Zr 16%"}, {"frequency_cm-1": 271, "symmetry": "E (⊥ c)", "relative_intensity": 22, "raman_active": true, "kinetic_energy": "O 86%"}, {"frequency_cm-1": 301, "symmetry": "B2 (∥ c)", "relative_intensity": 0, "raman_active": true, "kinetic_energy": "Zr 53%, Sn 46%"}, {"frequency_cm-1": 398, "symmetry": "B2 (∥ c)", "relative_intensity": 47, "raman_active": true, "kinetic_energy": "O 78%", "motion": "stretches Zr–O"}, {"frequency_cm-1": 494, "symmetry": "A1", "relative_intensity": null, "raman_active": true, "kinetic_energy": "O 100%", "motion": "stretches Zr–O"}, {"frequency_cm-1": 522, "symmetry": "E (⊥ c)", "relative_intensity": 100, "raman_active": true, "kinetic_energy": "O 91%", "motion": "stretches Zr–O"}, {"frequency_cm-1": 528, "symmetry": "B2 (∥ c)", "relative_intensity": 2, "raman_active": true, "kinetic_energy": "O 98%", "motion": "stretches Sn–O"}, {"frequency_cm-1": 535, "symmetry": "A1", "relative_intensity": null, "raman_active": true, "kinetic_energy": "O 100%", "motion": "stretches Sn–O"}, {"frequency_cm-1": 708, "symmetry": "E (⊥ c)", "relative_intensity": 1, "raman_active": true, "kinetic_energy": "O 96%", "motion": "stretches Sn–O"}]}, "ground_state": {"method": "r²SCAN", "program": "dft", "energy_above_hull_meV_per_atom": 86, "magnetic_order": "none"}, "notes_on_the_results": {"notes": ["The Born charges, as means over directions and each element's atoms, are 5.18 for Zr, 4.18 for Sn and −2.34 for O. A line's dipole needn't follow from the mean Born charges, since their principal values run from −4.31 to −1.05 for O.", "The remaining notes are on the crystal's structure and ground state.", "Another structure of this formula, one from Alexandria in space group Cmmm, lies 44 meV per atom below the crystal."]}, "run_times": {"this_property": ["r²SCAN DFPT Γ-point phonons, permittivity and Born charges with their ground state (6 atoms, 128 k-points, further k-points of its own for the field's response): 23 s on 4 vCPUs (AMD EPYC)."]}}